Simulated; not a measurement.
{"formula": "CuInO2", "space_group": "R-3m", "property": "point defect", "of": {"defect": "Mg on In's site"}, "method": {"name": "HSE06 supercell at one k-point, with the atoms held where r²SCAN left them after a search in PBEsol, and corrected for its size", "program": "VASP 6.6.1, with our DFT code for the band gap and the permittivities, and pydefect 0.10.1 for the correction", "known_error": "Only two deep acceptors' levels were checked, which were 0.06 and 0.13 eV deeper than measured."}, "notes": ["Charges from +1 to −1 were calculated, in a supercell of 64 atoms whose images lie 9.6 Å apart. There, at one mean-value k-point, away from Γ, VASP relaxed six defect structures with PBEsol, and then, with r²SCAN, the best at each charge that the defect held. A relaxation stops, often at its first step in the second functional, once it is predicted to gain under 4 meV more in the first or 8 meV in the second, and that gain is counted. One that runs out of steps may have up to 50 meV left. The size correction (after Kumagai and Oba) uses a static permittivity of 6.7 to 9.0 by axis.", "Only the nearest neighbours are listed, so longer bonds may be left out.", "The remaining notes are on the crystal's structure and ground state.", "r²SCAN binds monovalent Cu in oxides too weakly against divalent Cu and the metal, by about 0.1 eV for each Cu atom in our test against measurement. So it makes Cu₂O unstable against CuO and Cu, though the real one is stable.", "r²SCAN puts Cu's and Ag's filled d levels too high, so such a compound's gap is typically 0.8 to 1.5 eV too narrow, and can close."], "caution": "Some of these results are doubtful; see the notes after them.", "structure": {"cell": {"a": 3.307, "c": 17.318}, "sites": [["Cu", "3a", 0, 0, 0], ["In", "3b", 0, 0, 0.5], ["O", "6c", 0, 0, 0.1056]], "relaxed_in": "r²SCAN", "starting_structure": "a measured one from the Crystallography Open Database"}, "values": {"host_band_gap_eV": 1.69, "stable_charges": [0, -1], "transition_levels": [{"charges": "0/-1", "above_valence_band_eV": null, "below_conduction_band_eV": null}]}, "ground_state": {"method": "r²SCAN", "program": "our DFT code", "energy_above_hull_meV_per_atom": 21, "magnetic_order": "none"}, "notes_on_the_results": {"notes": ["VASP then ran HSE06 on two of the defect's structures and on the perfect cell, with the atoms held. Those are the states that were stable in r²SCAN or might become so, and the hybrid hasn't tested any other charge. The valence-band top is the perfect cell's highest level, moved by r²SCAN's step from its k-point to the true top, and the gap of 1.7 eV is HSE06's by our DFT code.", "A carrier is widely spread in the hybrid. In so small a cell its exchange with itself and the size correction then make its level too deep, so that isn't settled. In our tests such acceptors came out 0.15 to 0.35 eV deeper than measured.", "As the Fermi level rises through the gap, the defect's charge goes from 0 to −1. (0/−1) isn't settled, and came out 0.39 eV above the valence-band top and 1.30 eV below the conduction-band bottom. No positive state was found to be stable in the gap.", "Counting from the valence-band top, the study from r²SCAN's energies, in the same gap, has (0/−1) at 0.14 eV.", "At a charge of −1, it has 6 O at 2.12 Å, where In had 6 O at 2.18 Å. At a charge of 0, with one unpaired electron and 59% of the atoms' spin on five Cu, it has 6 O at 2.12 Å, where In had 6 O at 2.18 Å.", "At a charge of 0 a carrier has a wide orbital, which in so small a cell gains up to 0.15 eV too much by exchange with itself, so it may be bound that much less."]}, "run_times": {"this_property": ["Our DFT code, r²SCAN single point (4 atoms, 196 k-points): 5 s on 4 vCPUs (AMD EPYC).", "Our DFT code, HSE06 single point with band energies (4 atoms, 256 k-points, bands at 2 k-points): 20 s on 16 vCPUs (AMD EPYC).", "Our DFT code, r²SCAN single point with band energies (4 atoms, 432 k-points, bands at 4 k-points): 5 s on 4 vCPUs (AMD EPYC).", "Our DFT code, r²SCAN DFPT Γ-point phonons, permittivity and Born charges with their ground state (4 atoms, 500 k-points, further k-points of its own for the field's response): 23 s on 16 vCPUs (AMD EPYC).", "pydefect, finite-size charge corrections, 6 runs: 2 to 3 s each on 4 vCPUs (AMD EPYC), summing to 13 s.", "Its runs, timed or not, include those on the perfect crystal, and the semilocal search for the defect's structures."]}}